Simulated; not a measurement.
{"material": "amorphous Al₀.₉Nb₀.₁O₁.₆ on 4H-SiC", "family": "amorphous insulators on GaN and silicon carbide", "design": {"channel": "4H-SiC", "host": "Al", "guest": "Nb", "share": 0.1, "nitrogen": 0}, "what": "one cell of amorphous Al₀.₉Nb₀.₁O₁.₆", "formula": "Al41Nb5O74", "method": "Quenched from the melt with the learned potential PET-MAD, which also gave the vibrations, and relaxed with its cell in r²SCAN (our DFT code). The gap with vibrations is from one snapshot, so its difference from the gap at rest is noisy. A gap is at Γ. It passes over one filled level for every 20 anions, and up to as many empty ones that are spread over fewer than ten atoms. Our DFT code is version 0.2.0, and VASP is version 6.6.1, in our patched build r10. PET-MAD gives forces in two ways, as the gradient of its energy and by a quicker direct prediction, which needn't agree with it. This cell was quenched with the gradient, and the glasses in the method's own check against measurements with the direct forces. The optical permittivity is from r²SCAN in VASP.", "check_against_measurements": {"summary": "Barriers for holes were compared with 18 photoemission values from three groups, mostly of simple oxides on GaN. A change of insulator within one group's values was 0.63 eV off, against 1.03 eV for predicting no change, but among the metal oxides alone it was hardly better than predicting no change. Barriers for electrons failed the same check (1.6 eV off, no better than no change), and oxynitrides, the interface's own dipole and the other properties are unchecked.", "properties": {"barrier for holes": {"bar": "missed, with an error in a change of 0.63 eV, where 0.5 was allowed and predicting no change gives 1.03", "least_change_taken_as_resolved": "0.65 eV"}}, "failed": {"barrier for electrons": "an error in a change of 1.63 eV, against a bar of 0.50 and 1.60 for predicting no change"}}, "known_limit": "Against 12 measured cases on GaN and SiC, ten of this method's conduction edges were within about 0.8 eV, as often high as low. MgO's was about 3 eV too low, and that of an oxide of Al and Ti 1.5 eV too high. So a change in the barrier for electrons between insulators was no better than predicting none.", "caveats": ["By our own rule, a cell is partly crystallised if its cations' strongest Bragg peak is over half a perfect crystal's. Glassy ones have 0.15 to 0.4 of it, and some lie between.", "The hybrid's gaps of these glasses can miss those of real films by about 2 eV either way. Silica's is 9.9 eV against a measured 8.9 (Afanas'ev and Stesmans, 2000), and MgO's barriers on GaN are 2.3 eV for holes and 0.1 for electrons, against a measured 1.2 and 2.8 (Supardan and colleagues, 2019)."], "quench_ps": 13.8, "partly_crystallised": false, "density_g_cm3": 3.105, "optical_permittivity_zz": 2.787, "gap_ev": {"r2scan": 4.505, "hse06": 5.69, "dielectric_dependent_pbe0": 7.554, "dielectric_dependent_pbe0_with_vibrations": 7.32}, "cations": {"Al": {"anions_around": 4.439, "median_bond_angstrom": 1.803}, "Nb": {"anions_around": 5.0, "median_bond_angstrom": 1.877}}, "largest_force_left_ev_angstrom": 0.027, "structure_from_learned_potential": {"lattice_angstrom": [[11.399, 0.0, 0.0], [0.0, 11.399, 0.0], [0.0, 0.0, 11.399]], "sites_fractional": [["O", 0.4041, 0.5129, 0.4701], ["O", 0.7643, 0.78, 0.2738], ["O", 0.3679, 0.8959, 0.037], ["O", 0.4771, 0.0454, 0.8315], ["O", 0.2633, 0.205, 0.8187], ["O", 0.1188, 0.8987, 0.0876], ["O", 0.1028, 0.1108, 0.438], ["Al", 0.8255, 0.114, 0.2024], ["O", 0.7355, 0.1601, 0.5136], ["O", 0.5998, 0.4592, 0.5577], ["O", 0.4674, 0.9581, 0.2408], ["O", 0.3368, 0.6576, 0.0325], ["O", 0.3359, 0.115, 0.9976], ["O", 0.4602, 0.2868, 0.4909], ["Al", 0.505, 0.8706, 0.5311], ["O", 0.3732, 0.8441, 0.4358], ["Al", 0.5801, 0.0606, 0.2482], ["Al", 0.3916, 0.0343, 0.1175], ["O", 0.8187, 0.5005, 0.6645], ["Nb", 0.9165, 0.4238, 0.0193], ["O", 0.5746, 0.1953, 0.6756], ["Al", 0.6381, 0.7261, 0.35], ["Al", 0.5528, 0.5291, 0.4135], ["Al", 0.3759, 0.6767, 0.4485], ["Al", 0.6019, 0.2531, 0.0312], ["Nb", 0.2086, 0.3491, 0.7378], ["Al", 0.0985, 0.2577, 0.4825], ["O", 0.2639, 0.0239, 0.2171], ["O", 0.8784, 0.7609, 0.0384], ["Al", 0.4818, 0.4393, 0.8471], ["Al", 0.17, 0.8512, 0.7564], ["Al", 0.8615, 0.6891, 0.1926], ["O", 0.0435, 0.8632, 0.8471], ["O", 0.8207, 0.2721, 0.7067], ["Nb", 0.7383, 0.7794, 0.9239], ["Nb", 0.2188, 0.3467, 0.2347], ["Al", 0.7401, 0.0651, 0.9118], ["O", 0.1229, 0.9031, 0.6217], ["O", 0.6803, 0.3722, 0.0979], ["O", 0.4733, 0.7795, 0.8688], ["Al", 0.745, 0.5042, 0.5268], ["O", 0.0973, 0.1026, 0.9923], ["Al", 0.9444, 0.1282, 0.0088], ["O", 0.7976, 0.4115, 0.4161], ["O", 0.6319, 0.8588, 0.432], ["Al", 0.4931, 0.3015, 0.3395], ["O", 0.2183, 0.4692, 0.1318], ["O", 0.0493, 0.3652, 0.7547], ["O", 0.0494, 0.4978, 0.9838], ["Al", 0.8219, 0.2613, 0.4335], ["Al", 0.6666, 0.5306, 0.0526], ["O", 0.2527, 0.4884, 0.8653], ["Al", 0.2018, 0.5576, 0.0013], ["Al", 0.7308, 0.5308, 0.7895], ["O", 0.1166, 0.8719, 0.3832], ["O", 0.1593, 0.3775, 0.3949], ["O", 0.9114, 0.4076, 0.1777], ["O", 0.7262, 0.0145, 0.2649], ["Al", 0.4118, 0.1831, 0.8759], ["O", 0.7251, 0.0453, 0.7443], ["O", 0.246, 0.7261, 0.7487], ["Al", 0.5708, 0.0279, 0.703], ["Al", 0.252, 0.7887, 0.0781], ["O", 0.5651, 0.1667, 0.3538], ["O", 0.8019, 0.2409, 0.2832], ["O", 0.6645, 0.6698, 0.7933], ["O", 0.4778, 0.3039, 0.9397], ["Al", 0.9247, 0.9408, 0.7784], ["Al", 0.2943, 0.5878, 0.75], ["O", 0.7588, 0.5647, 0.1817], ["O", 0.2611, 0.7764, 0.2342], ["O", 0.9491, 0.2632, 0.5252], ["O", 0.9672, 0.0725, 0.1652], ["O", 0.9352, 0.276, 0.9633], ["Al", 0.8196, 0.1265, 0.6444], ["O", 0.6792, 0.9241, 0.9515], ["O", 0.4482, 0.5802, 0.766], ["Al", 0.479, 0.668, 0.9799], ["O", 0.8936, 0.0383, 0.8931], ["Al", 0.4524, 0.4107, 0.5838], ["O", 0.2094, 0.6387, 0.4232], ["O", 0.6672, 0.2016, 0.8988], ["Al", 0.1322, 0.7318, 0.3165], ["O", 0.6304, 0.6937, 0.0352], ["O", 0.1367, 0.7012, 0.005], ["O", 0.7881, 0.5238, 0.9374], ["Nb", 0.0457, 0.9679, 0.4931], ["O", 0.5925, 0.4166, 0.3109], ["Al", 0.6747, 0.2728, 0.7625], ["O", 0.2371, 0.4986, 0.6346], ["O", 0.8319, 0.8188, 0.798], ["Al", 0.9367, 0.3866, 0.644], ["O", 0.1437, 0.2182, 0.1858], ["Al", 0.7578, 0.405, 0.2483], ["O", 0.1962, 0.27, 0.599], ["O", 0.0025, 0.6878, 0.2499], ["O", 0.5585, 0.8714, 0.6851], ["O", 0.4991, 0.661, 0.3371], ["O", 0.4695, 0.7142, 0.5744], ["O", 0.6298, 0.4161, 0.7917], ["O", 0.9389, 0.0276, 0.6494], ["Al", 0.4042, 0.9151, 0.8861], ["Al", 0.3292, 0.9033, 0.3007], ["Al", 0.1228, 0.0517, 0.1465], ["Al", 0.7651, 0.9065, 0.3659], ["O", 0.6924, 0.6146, 0.4373], ["Al", 0.0293, 0.8089, 0.9969], ["O", 0.8907, 0.9416, 0.4383], ["O", 0.5273, 0.5199, 0.9764], ["Al", 0.1544, 0.5116, 0.4999], ["O", 0.5116, 0.0284, 0.5517], ["O", 0.5371, 0.1317, 0.1149], ["O", 0.2601, 0.9547, 0.8311], ["Al", 0.5657, 0.1682, 0.5166], ["Al", 0.5235, 0.7208, 0.7259], ["O", 0.4012, 0.3656, 0.7253], ["O", 0.7826, 0.125, 0.0579], ["Al", 0.2145, 0.0841, 0.9054], ["O", 0.0165, 0.4805, 0.5487], ["O", 0.3731, 0.3013, 0.2476]]}, "structure_after_r2scan": {"lattice_angstrom": [[11.262, -0.191, -0.038], [-0.191, 11.514, 0.139], [-0.038, 0.139, 11.367]], "sites_fractional": [["O", 0.4014, 0.5087, 0.4705], ["O", 0.7614, 0.7835, 0.2708], ["O", 0.3705, 0.893, 0.0397], ["O", 0.4809, 0.0419, 0.8281], ["O", 0.2667, 0.2009, 0.8153], ["O", 0.1192, 0.9017, 0.0879], ["O", 0.1103, 0.1102, 0.4462], ["Al", 0.827, 0.1181, 0.202], ["O", 0.7339, 0.1619, 0.5124], ["O", 0.6002, 0.4537, 0.5533], ["O", 0.4665, 0.9569, 0.2454], ["O", 0.3337, 0.6554, 0.0257], ["O", 0.3403, 0.1061, 0.9933], ["O", 0.4555, 0.2823, 0.4858], ["Al", 0.506, 0.8697, 0.5307], ["O", 0.3747, 0.8392, 0.4377], ["Al", 0.58, 0.0616, 0.2514], ["Al", 0.3937, 0.0301, 0.118], ["O", 0.8212, 0.5038, 0.663], ["Nb", 0.9118, 0.4264, 0.021], ["O", 0.5698, 0.197, 0.6725], ["Al", 0.6371, 0.7268, 0.3519], ["Al", 0.5511, 0.5262, 0.4091], ["Al", 0.3756, 0.6734, 0.451], ["Al", 0.6111, 0.2485, 0.0293], ["Nb", 0.2091, 0.349, 0.7432], ["Al", 0.1018, 0.2554, 0.4856], ["O", 0.265, 0.0239, 0.2174], ["O", 0.8739, 0.7647, 0.0398], ["Al", 0.485, 0.4342, 0.8517], ["Al", 0.166, 0.8461, 0.7625], ["Al", 0.8573, 0.6923, 0.1932], ["O", 0.0393, 0.8668, 0.8507], ["O", 0.82, 0.277, 0.702], ["Nb", 0.7313, 0.7854, 0.9254], ["Nb", 0.2135, 0.3477, 0.2332], ["Al", 0.7406, 0.0682, 0.9089], ["O", 0.1194, 0.8939, 0.6246], ["O", 0.6894, 0.37, 0.0957], ["O", 0.4814, 0.7861, 0.8692], ["Al", 0.7478, 0.503, 0.5237], ["O", 0.1006, 0.1074, 0.9917], ["Al", 0.9472, 0.1328, 0.0087], ["O", 0.799, 0.4111, 0.4146], ["O", 0.6344, 0.8548, 0.4347], ["Al", 0.4907, 0.3007, 0.3336], ["O", 0.206, 0.4693, 0.1287], ["O", 0.0484, 0.3591, 0.7552], ["O", 0.0403, 0.5071, 0.9718], ["Al", 0.8239, 0.2627, 0.4309], ["Al", 0.665, 0.5286, 0.0524], ["O", 0.2461, 0.4825, 0.8676], ["Al", 0.1939, 0.5607, 0.9987], ["Al", 0.7336, 0.5353, 0.7873], ["O", 0.1285, 0.8747, 0.3838], ["O", 0.1593, 0.3771, 0.3947], ["O", 0.9178, 0.4163, 0.1808], ["O", 0.7268, 0.0183, 0.2702], ["Al", 0.4168, 0.1763, 0.8715], ["O", 0.7275, 0.0511, 0.7415], ["O", 0.238, 0.7214, 0.762], ["Al", 0.573, 0.0276, 0.6992], ["Al", 0.2553, 0.7841, 0.079], ["O", 0.5637, 0.1698, 0.3506], ["O", 0.8065, 0.2436, 0.2807], ["O", 0.6653, 0.6698, 0.7891], ["O", 0.4825, 0.2961, 0.937], ["Al", 0.9236, 0.9477, 0.7801], ["Al", 0.2909, 0.5877, 0.7554], ["O", 0.7577, 0.565, 0.181], ["O", 0.2609, 0.7749, 0.2349], ["O", 0.9499, 0.2575, 0.526], ["O", 0.9662, 0.0714, 0.1644], ["O", 0.9369, 0.2808, 0.9697], ["Al", 0.8269, 0.1331, 0.6405], ["O", 0.6782, 0.9284, 0.9555], ["O", 0.4449, 0.5891, 0.7952], ["Al", 0.4729, 0.653, 0.9599], ["O", 0.8953, 0.0449, 0.8928], ["Al", 0.4511, 0.4021, 0.5787], ["O", 0.2096, 0.6382, 0.4252], ["O", 0.6707, 0.203, 0.8936], ["Al", 0.1313, 0.7331, 0.32], ["O", 0.6269, 0.6861, 0.0269], ["O", 0.1313, 0.7034, 0.0121], ["O", 0.7861, 0.5245, 0.9366], ["Nb", 0.0515, 0.9645, 0.4942], ["O", 0.5915, 0.4182, 0.3065], ["Al", 0.6728, 0.2767, 0.7571], ["O", 0.2349, 0.5025, 0.6389], ["O", 0.825, 0.8273, 0.7981], ["Al", 0.9362, 0.3874, 0.6454], ["O", 0.1415, 0.2157, 0.1885], ["Al", 0.7618, 0.4078, 0.2478], ["O", 0.2013, 0.2781, 0.6001], ["O", 0.9974, 0.6921, 0.2561], ["O", 0.5643, 0.8724, 0.681], ["O", 0.4968, 0.6599, 0.3392], ["O", 0.4656, 0.7095, 0.5815], ["O", 0.631, 0.4178, 0.7901], ["O", 0.9438, 0.0334, 0.6494], ["Al", 0.4061, 0.9139, 0.8892], ["Al", 0.3233, 0.9026, 0.305], ["Al", 0.1237, 0.051, 0.1457], ["Al", 0.7673, 0.9058, 0.3648], ["O", 0.6942, 0.6131, 0.4337], ["Al", 0.0276, 0.8116, 0.0011], ["O", 0.8963, 0.9351, 0.4389], ["O", 0.5224, 0.5073, 0.9856], ["Al", 0.1567, 0.5075, 0.4997], ["O", 0.5117, 0.027, 0.5481], ["O", 0.5392, 0.1299, 0.1151], ["O", 0.2604, 0.9511, 0.8319], ["Al", 0.5636, 0.1688, 0.5134], ["Al", 0.5265, 0.7252, 0.728], ["O", 0.4028, 0.3751, 0.7248], ["O", 0.7802, 0.1282, 0.0573], ["Al", 0.2146, 0.0783, 0.9035], ["O", 0.0152, 0.478, 0.5455], ["O", 0.3698, 0.3079, 0.2418]]}, "run_times": ["r²SCAN and HSE06 on the channel's crystal in our DFT code (8 atoms): 8 s on 16 vCPUs (Intel Xeon).", "melt and quench of the insulator on the channel with PET-MAD, 10 runs (289 atoms): 871 to 1,598 s each on 16 vCPUs (AMD EPYC, Intel Xeon).", "r²SCAN relaxation of the stack in our DFT code, 10 runs (385 atoms): 199 to 617 s each on 16 vCPUs (AMD EPYC, Intel Xeon).", "melt, quench and vibrations of the glass with PET-MAD, on its energy's gradient, 6 runs (120 atoms): 4,209 to 6,207 s each on 4 vCPUs (AMD EPYC).", "r²SCAN relaxation of the glass in our DFT code, 6 runs (120 atoms): 85 to 287 s each on 16 vCPUs (AMD EPYC, Intel Xeon).", "levels of the glass in our DFT code, once with HSE06 and twice with dielectric-dependent PBE0, 6 runs (120 atoms): 135 to 245 s each on 16 vCPUs (AMD EPYC)."]}